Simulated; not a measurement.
{"formula": "AcScF6", "space_group": "R-3", "property": "point defect", "of": {"defect": "F vacancy"}, "method": {"name": "DD-RSH-CAM supercell at one k-point, with the atoms held where r²SCAN left them after a search in PBEsol, and corrected for its size", "program": "VASP 6.6.1, with our DFT code for the band gap and the permittivities, and pydefect 0.10.1 for the correction", "known_error": "Seven anion vacancies' levels were 0.2 eV from measured ones on average."}, "notes": ["Charges from +1 to −1 were calculated, in a supercell of 48 atoms whose images lie 10.6 Å apart. There, at one mean-value k-point, away from Γ, VASP relaxed seven defect structures with PBEsol, and then, with r²SCAN, the best at each charge that the defect held. A relaxation stops, often at its first step in the second functional, once it is predicted to gain under 4 meV more in the first or 8 meV in the second, and that gain is counted. One that runs out of steps may have up to 50 meV left. The size correction (after Kumagai and Oba) uses a static permittivity of 6.7 to 7.2 by axis.", "The remaining notes are on the crystal's structure and ground state.", "The gap of a halide in r²SCAN is typically 25 to 35% too narrow, by our tests."], "caution": "Some of these results are doubtful; see the notes after them.", "structure": {"cell": {"a": 6.074, "c": 15.434}, "sites": [["Sc", "3a", 0, 0, 0], ["Ac", "3b", 0, 0, 0.5], ["F", "18f", 0.0327, 0.4415, 0.7424]], "relaxed_in": "r²SCAN", "starting_structure": "a calculated one from the Alexandria database"}, "values": {"host_band_gap_eV": 13.42, "stable_charges": [1, 0, -1], "transition_levels": [{"charges": "+1/0", "above_valence_band_eV": 10.59, "below_conduction_band_eV": 2.83}, {"charges": "0/-1", "above_valence_band_eV": 11.63, "below_conduction_band_eV": 1.78}]}, "ground_state": {"method": "r²SCAN", "program": "our DFT code", "energy_above_hull_meV_per_atom": 115, "magnetic_order": "none"}, "notes_on_the_results": {"notes": ["VASP then ran DD-RSH-CAM on three of the defect's structures and on the perfect cell, with the atoms held. Those are the states that were stable in r²SCAN or might become so, and the hybrid hasn't tested any other charge. The valence-band top is the perfect cell's highest level, moved by r²SCAN's step from its k-point to the true top, and the gap of 13.4 eV is DD-RSH-CAM's by our DFT code. These values leave out spin–orbit coupling, which narrows the ground state's gap by 0.09 eV. DD-RSH-CAM's share of exact exchange falls from 100% at short range to 50% at long range, which is the inverse of the crystal's electronic permittivity, and is half way between at 0.4 Å.", "As the Fermi level rises through the gap, the defect's charge goes from +1 to 0, then −1. (+1/0) lies 10.59 eV above the valence-band top and 2.83 eV below the conduction-band bottom. (0/−1) lies 11.63 eV above the valence-band top and 1.78 eV below the conduction-band bottom.", "Counting from the valence-band top, the study from r²SCAN's energies, in HSE06's gap of 9.0 eV, has (+1/0) at 7.26 eV; (0/−1) at 8.24 eV. That puts (+1/0) 1.77 eV and (0/−1) 0.79 eV below HSE06's conduction-band bottom.", "At a charge of +1, its nearest Sc (at first 2.02 Å away) moves about 0.3 Å outwards, and its nearest Ac (at first 2.42 Å away) moves about 0.4 Å outwards. At a charge of 0, with one unpaired electron and 89% of the atoms' spin on one Sc and one Ac, its nearest Sc (at first 2.02 Å away) moves about 0.1 Å inwards, and its nearest Ac (at first 2.42 Å away) moves about 0.1 Å inwards. At a charge of −1, its nearest Sc (at first 2.02 Å away) moves by under 0.05 Å on average, and its nearest Ac (at first 2.42 Å away) moves about 0.3 Å inwards.", "In the study in r²SCAN, the last electron at a charge of −1 is bound hardly more deeply, if at all, than one that traps itself in the perfect crystal, which gains 1.68 eV with its self-interaction avoided. So it may belong or pass to the host, and that charge may not be stable. In our tests on seven alkali halides, DD-RSH-CAM's gap was within 0.45 eV of the measured one in five, and 0.8 and 1.3 eV too wide in the two fluorides. So this gap may be too wide, and levels may lie nearer one edge or both than is given."]}, "run_times": {"this_property": ["Our DFT code, r²SCAN DFPT permittivity and Born charges with their ground state (8 atoms, 4×4×4 k-mesh): 44 s on 16 vCPUs (Intel Xeon).", "Our DFT code, RPA@r²SCAN dielectric matrix at one q-point with its ground state (8 atoms, 4 k-points, 686 empty bands, 150 eV screening cutoff): 18 s on 16 vCPUs (Intel Xeon).", "Our DFT code, DD-RSH-CAM single point (8 atoms, 3×3×3 k-mesh): 14 s on 16 vCPUs (Intel Xeon).", "Our DFT code, DD-RSH-CAM's screened stand-in single point with band energies (8 atoms, 3×3×3 k-mesh, bands at 4 k-points): 59 s on 16 vCPUs (Intel Xeon).", "Our DFT code, r²SCAN single point (8 atoms, 4×4×4 k-mesh): 4 s on 4 vCPUs (AMD EPYC).", "Our DFT code, HSE06 single point with band energies (8 atoms, 3×3×3 k-mesh, bands at 4 k-points): 77 s on 16 vCPUs (Intel Xeon).", "Our DFT code, r²SCAN single point with band energies (8 atoms, 5×5×5 k-mesh, bands at 4 k-points): 10 s on 4 vCPUs (AMD EPYC).", "Our DFT code, r²SCAN DFPT Γ-point phonons, permittivity and Born charges with their ground state (8 atoms, 4×4×4 k-mesh): 92 s on 16 vCPUs (Intel Xeon).", "pydefect, finite-size charge corrections, 8 runs: 2 to 3 s each on 4 vCPUs, summing to 19 s.", "Its runs, timed or not, include those on the perfect crystal, and the semilocal search for the defect's structures."]}}